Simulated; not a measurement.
{"series": "Core levels after a step on hydroxylated monoclinic HfO₂(-111), with 2.3 terminal OH and 2.3 bridging OH per nm²: HfCl₄ loses one Cl after another, the first as it arrives from the gas", "what_changes": "the number of ligands already lost", "about": "These values are gathered from the members' own records, and the series may have further members that aren't given here. A pair of members is compared in the methods that have both. The methods disagree on it if two put it in opposite orders, each by more than any stated margin, and it's otherwise too close to tell if one is within that margin. Signs are counted likewise. A percentage is null where the mean size is within the margin. Agreement between methods doesn't show that they're right.", "quantities": [{"quantity": "Hf 4f7/2 binding energy from the clean face's vacuum level, in eV", "methods_and_checks": ["Plane-wave PAW DFT in VASP 6.6.1, as the difference of total energies with and without a core hole, corrected on a surface for the hole's periodic images. Each functional takes the same structure, which r²SCAN+rVV10 in our DFT code relaxed, mostly from a learned potential's proposal. Each element's binding energies are tied to one measured line, so the functionals' agreement on their size shows little, and it's their changes between members that test them. The runs have a frozen core, and on our test molecules r²SCAN's 2p shifts of Al, Si, P and S were on average 6 to 7% larger than all-electron PySCF's, by up to 0.6 eV, and some metals' were off by as large a share or more. A small shift whose initial- and final-state parts nearly cancel can be off by a larger one. A member with unlike atoms of an element gives the sort that its note names. Unless the quantity names an element, that atom can be of another element from one member to the next, as the one that binds comes first. Outside metals each face has its own zero, its vacuum level, so a change of binding energy between faces includes that of their potentials, and spectra wouldn't show it as it stands. Members can differ in their site and coverage, and their own records have the known errors."], "members": [{"member": "0", "note": "4f7/2 of Hf in Cl3Hf, bonded to 3 Cl, and to 3 O of the surface; its own record has a doubt; its sort is unchecked against measurements", "r²SCAN": 21.97, "HSE06": 21.99, "PBEsol": 21.55}, {"member": "1", "note": "4f7/2 of Hf in Cl2Hf, bonded to 2 Cl, and to 3 O of the surface; its sort is unchecked against measurements", "r²SCAN": 21.34, "HSE06": 21.34, "PBEsol": 20.99}], "agreement": {"margin": 0.1, "all methods": {"on_each_member's_sign": {"agree": 2, "disagree": 0}, "on_each_pair's_order": {"agree": 1, "disagree": 0}}, "HSE06 against r²SCAN": {"on_each_member's_sign": {"agree": 2, "disagree": 0}, "on_each_pair's_order": {"agree": 1, "disagree": 0}, "mean_difference": 0.01, "mean_absolute_difference_as_percent_of_the_mean_size": 0.0, "mean_absolute_difference_in_changes_between_members_as_percent_of_their_mean_size": 3.2}, "PBEsol against r²SCAN": {"on_each_member's_sign": {"agree": 2, "disagree": 0}, "on_each_pair's_order": {"agree": 1, "disagree": 0}, "mean_difference": -0.385, "mean_absolute_difference_as_percent_of_the_mean_size": 1.8, "mean_absolute_difference_in_changes_between_members_as_percent_of_their_mean_size": 11.1}}}, {"quantity": "Cl 2p3/2 binding energy from the clean face's vacuum level, in eV", "methods_and_checks": ["Plane-wave PAW DFT in VASP 6.6.1, as the difference of total energies with and without a core hole, corrected on a surface for the hole's periodic images. Each functional takes the same structure, which r²SCAN+rVV10 in our DFT code relaxed, mostly from a learned potential's proposal. Each element's binding energies are tied to one measured line, so the functionals' agreement on their size shows little, and it's their changes between members that test them. The runs have a frozen core, and on our test molecules r²SCAN's 2p shifts of Al, Si, P and S were on average 6 to 7% larger than all-electron PySCF's, by up to 0.6 eV, and some metals' were off by as large a share or more. A small shift whose initial- and final-state parts nearly cancel can be off by a larger one. A member with unlike atoms of an element gives the sort that its note names. Unless the quantity names an element, that atom can be of another element from one member to the next, as the one that binds comes first. Outside metals each face has its own zero, its vacuum level, so a change of binding energy between faces includes that of their potentials, and spectra wouldn't show it as it stands. Members can differ in their site and coverage, and their own records have the known errors."], "members": [{"member": "0", "note": "2p3/2 of Cl in Cl3Hf, bonded to Hf, and to Hf of the surface; the mean of 1 at 203.58 and 1 at 203.93 in r²SCAN; its own record has a doubt; its sort is unchecked against measurements", "r²SCAN": 203.75, "HSE06": 203.78, "PBEsol": 203.76}, {"member": "1", "note": "2p3/2 of Cl in Cl2Hf, bonded to Hf, and to Hf of the surface; its sort is unchecked against measurements", "r²SCAN": 203.6, "HSE06": 203.62, "PBEsol": 203.61}], "agreement": {"margin": 0.1, "all methods": {"on_each_member's_sign": {"agree": 2, "disagree": 0}, "on_each_pair's_order": {"agree": 1, "disagree": 0}}, "HSE06 against r²SCAN": {"on_each_member's_sign": {"agree": 2, "disagree": 0}, "on_each_pair's_order": {"agree": 1, "disagree": 0}, "mean_difference": 0.025, "mean_absolute_difference_as_percent_of_the_mean_size": 0.0, "mean_absolute_difference_in_changes_between_members_as_percent_of_their_mean_size": 6.7}, "PBEsol against r²SCAN": {"on_each_member's_sign": {"agree": 2, "disagree": 0}, "on_each_pair's_order": {"agree": 1, "disagree": 0}, "mean_difference": 0.01, "mean_absolute_difference_as_percent_of_the_mean_size": 0.0, "mean_absolute_difference_in_changes_between_members_as_percent_of_their_mean_size": 0.0}}}, {"quantity": "shift from the substrate's own line, of a surface atom that the species has changed, in eV", "methods_and_checks": ["Plane-wave PAW DFT in VASP 6.6.1, as the difference of total energies with and without a core hole, corrected on a surface for the hole's periodic images. Each functional takes the same structure, which r²SCAN+rVV10 in our DFT code relaxed, mostly from a learned potential's proposal. Each element's binding energies are tied to one measured line, so the functionals' agreement on their size shows little, and it's their changes between members that test them. The runs have a frozen core, and on our test molecules r²SCAN's 2p shifts of Al, Si, P and S were on average 6 to 7% larger than all-electron PySCF's, by up to 0.6 eV, and some metals' were off by as large a share or more. A small shift whose initial- and final-state parts nearly cancel can be off by a larger one. A member with unlike atoms of an element gives the sort that its note names. Unless the quantity names an element, that atom can be of another element from one member to the next, as the one that binds comes first. Outside metals each face has its own zero, its vacuum level, so a change of binding energy between faces includes that of their potentials, and spectra wouldn't show it as it stands. Members can differ in their site and coverage, and their own records have the known errors."], "members": [{"member": "0", "note": "1s of surface O bonded to 2 Hf, and to Hf of the species; its own record has a doubt; its sort is unchecked against measurements", "r²SCAN": -0.14, "HSE06": -0.13, "PBEsol": -0.16}, {"member": "1", "note": "4f7/2 of surface Hf bonded to 6 O, and to Cl of the species; its sort is unchecked against measurements", "r²SCAN": 0.13, "HSE06": 0.14, "PBEsol": 0.1}], "agreement": {"margin": 0.1, "all methods": {"on_each_member's_sign": {"agree": 1, "disagree": 0, "too_close_to_tell": 1}, "on_each_pair's_order": {"agree": 1, "disagree": 0}}, "HSE06 against r²SCAN": {"on_each_member's_sign": {"agree": 2, "disagree": 0}, "on_each_pair's_order": {"agree": 1, "disagree": 0}, "mean_difference": 0.01, "mean_absolute_difference_as_percent_of_the_mean_size": 7.4, "mean_absolute_difference_in_changes_between_members_as_percent_of_their_mean_size": 0.0}, "PBEsol against r²SCAN": {"on_each_member's_sign": {"agree": 1, "disagree": 0, "too_close_to_tell": 1}, "on_each_pair's_order": {"agree": 1, "disagree": 0}, "mean_difference": -0.025, "mean_absolute_difference_as_percent_of_the_mean_size": 18.5, "mean_absolute_difference_in_changes_between_members_as_percent_of_their_mean_size": 3.7}}}]}